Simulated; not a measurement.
{"step": "Rh(acac)(CO)2* → Rh(CH3C(O)CHC(CH2)O)(CO)2* + H*", "covered_by": "CO*, 13 in the cell, or 7.3 a nm²", "abbreviations": {"acac": "acetylacetonate, C5H7O2"}, "face": "Rh(211)", "about": "Part of a network of reactions for the thermal atomic layer deposition of Rh on itself. The slab was cut from the crystal at rev-vdW-DF2's lattice (a = 3.811 Å), and is 8.4 Å thick, with its lowest 50% of atoms held. It has (111) terraces three atoms wide, between (100) steps. In rev-vdW-DF2's tests of this slab with Cl, CO and an adatom, a finer k-mesh than the energies' moved an energy of adsorption by up to 0.02 eV (1.3%), a wider cell (where the site was the same) by 0.006 eV (0.4%), and more held layers by 0.03 eV (1.7%), where the percentages are of those energies' mean size. The clean slab has no moment in rev-vdW-DF2, but r²SCAN+rVV10 has a magnetic state that is 2 meV an atom lower, which isn't used.", "method": "Plane-wave PAW DFT in our DFT code. rev-vdW-DF2 made the structures and vibrations, from starts that learned potentials proposed, and r²SCAN+rVV10, optB88-vdW and RPBE are single points on those structures. optB88-vdW is close kin to rev-vdW-DF2, so their agreement shows little. RPBE has no dispersion, so it binds large fragments too weakly, to the slab and to each other. A star marks what is adsorbed. Energies are electronic, with no zero-point energy unless they say so. PET-MAD ran with D3 dispersion. The slab is Rh120, with its lowest 60 atoms held, in a cell of 1.78 nm² by 25 Å, with a dipole correction. Its k-mesh is 2×2 shifted for structures and 2×2 shifted for energies, which are extrapolated from a Gaussian smearing of 0.2 eV. Each energy had a search for lower electronic states. rev-vdW-DF2's also tested for a magnet, and the other methods have spin only where it found one. In a bond or a structure the slab's atoms are marked (s) and the layer's (l), and z is from the slab's highest atom under the layer alone. Atoms count as bonded within 1.22 times the sum of their covalent radii plus 0.1 Å, and hollows of different stacking aren't told apart. Wavenumbers are with the slab held still, so by the reduced mass the stretch of a bond to one of its atoms is too low, by up to about half where that atom is much the lighter. The layer is held still too, so the stretch of a heavy atom's bond to one of its light atoms can be several times too low. The layer's copies are spectators, and whatever the equation names is added to them. Every structure has that same count, which stay whole on the slab but are arranged anew, and its energy is taken against the layer alone, as its own search arranged it, which needn't be the lowest way. What is added can squeeze the spectators into the rest of a small cell, which can cost more than on a wide face at this coverage. Only a metal atom that is added, bare or in a complex, may bond to spectators, and not if one of its ligands is their like. Any other bond to one counts as another species, and so as another step. Whether such a layer would form, or last at a process's temperature, isn't tested here. Each reactant and product is at its lowest found, in a cell of its own with the whole layer. But Rh(acac)(CO)2* was sought by landing the free molecule, so a lower form may lie behind a barrier. A path may pass through such a form, and the values still count from the given one.", "the_layer_alone_in_rev-vdW-DF2": {"copies_by_their_bonds": {"C to 2 Rh": 9, "C to 3 Rh": 4}}, "search": "The learned potential PET-MAD began 18 scans and 40 guesses with the bonds half made, tried tops in 96 further arrangements of the spectators, and refined the lowest. DFT tried 3 of its lowest paths, and a lower one may exist. Moves between sites, of the spectators too, are taken to be faster than the step.", "known_errors": ["Against 15 barriers of small molecules on Ru, Rh, Ir and NiAl, derived from measurements (three are those of functionals that match molecular beams, one of them RPBE), the mean absolute error was 0.41 eV (46% of the mean size) in rev-vdW-DF2, 0.50 (55%) in r²SCAN+rVV10, 0.35 (39%) in optB88-vdW and 0.16 (18%) in RPBE. On average rev-vdW-DF2 put the 7 from the gas 0.56 eV (77%) too low, the 5 splittings on the surface 0.29 eV (31%) too low and the 3 recombinations 0.28 eV (22%) too high. In rev-vdW-DF2, 29 differences between them of over 0.2 eV (0.87 on average) were 58% off, and 86% had the right sign. So rev-vdW-DF2 missed our pass mark (0.2 eV and 25%, with differences under 50% off and 85% right in sign). RPBE met it. Trends between faces are barely tested. No measured case had a halogen, a precursor or a large ligand, or was on Mo or a silicide.", "In all 26 whole reactions that were checked against tabulated enthalpies (of metal halides, carbonyls and RuO₄), all four methods put the way from the gaseous precursor to the film too far uphill, by a mean 1.6 to 1.9 eV a molecule (47% to 57% of the mean size). Their spread doesn't show this error, and how it's shared among the steps is unknown.", "That check is of clean faces. Among spectators only two values were checked, water's binding among O on Ru and CO's barrier to burning among O on Rh (with 0.44 of a layer, against the measured 0.5), and the mean absolute error was 0.18 eV (20% of the mean size) in rev-vdW-DF2, 0.33 (37%) in r²SCAN+rVV10, 0.18 (21%) in optB88-vdW and 0.27 (30%) in RPBE. These are too few for a pass.", "A lower arrangement may exist. A fragment that is no step's reactant has seldom had such a start.", "Of 161 random states and tops on covered faces, a search twice as long from another seed found one lower by over 0.1 eV for 29 (18%), by 1.12 eV at most, and only a higher one for 25. It found one for 1 of the 2 that had none.", "In 14 random cases with no spin in the narrower cells, VASP's r²SCAN+rVV10 gave the saddles' heights over their two ends within 0.008 eV of this program's on average (1.0% of their mean size), and 0.04 eV at worst."], "outcome": "The top is a saddle that was converged on DFT's forces, with a negative curvature along its mode. DFT relaxations from its two sides gave the structures before and after it. Those could stop at 0.05 eV/Å, so either may be a shelf and no true minimum.", "top_above_the_reactants_eV": {"covered": {"rev-vdW-DF2": 0.55, "r²SCAN+rVV10": 0.46, "optB88-vdW": 0.77, "RPBE": 0.87, "range": "0.41 eV, 62% of their mean size (0.31 eV without RPBE)"}, "clean": {"rev-vdW-DF2": 0.53, "r²SCAN+rVV10": 0.47, "optB88-vdW": 0.67, "RPBE": 0.84}}, "top_above_the_free_molecule_eV": {"covered": {"rev-vdW-DF2": -1.8, "r²SCAN+rVV10": -2.64, "optB88-vdW": -1.63, "RPBE": 2.38, "range": "5.02 eV, 238% of their mean size (1.01 eV without RPBE)", "signs": "differ, but only by RPBE's"}, "clean": {"rev-vdW-DF2": -3.59, "r²SCAN+rVV10": -4.3, "optB88-vdW": -3.4, "RPBE": -0.84}}, "rise_of_the_top_from_the_clean_face_eV": {"rev-vdW-DF2": 1.79, "r²SCAN+rVV10": 1.66, "optB88-vdW": 1.78, "RPBE": 3.22, "range": "1.56 eV, 74% of their mean size (0.13 eV without RPBE)", "signs": "agree"}, "entrance": "PET-MAD pressed the molecule through the layer onto the slab and lifted it off in several ways, and DFT relaxed only the highest point of the lowest one or two, with the height of its centre held and springs that keep its bonds from stretching far, which can raise it. A point whose layer then moved by over 0.8 Å is passed over, so the easiest way in may be lower. It lay 4.8 Å from the slab, and at -0.30 eV against the free molecule in rev-vdW-DF2. So no clear barrier over the gas was seen, but the potential may hide one further in.", "rates": {"about": "By transition-state theory, at kT/h over the highest in free energy of the top and the two sides, with no tunnelling, diffusion or count of equivalent paths. Where two fragments meet, a constant is per site, and is to be multiplied by both coverages. The adsorbate's atoms vibrate harmonically on a rigid slab, with imaginary modes and those under 50 cm⁻¹ raised to that, which understates the entropy of what is loosely bound. They leave out the layer's own vibrations and the entropy of its arrangements. The products apart have no energy here, so no rise to them is counted.", "°C": [200, 300, 400], "forward": {"rev-vdW-DF2_zero_point_change_to_the_top_eV": -0.12, "rev-vdW-DF2_prefactor_over_the_top_at_300_°C_per_s": "8.6e+11", "log10_rate_constant_per_s": {"rev-vdW-DF2": [7.3, 8.2, 8.7], "r²SCAN+rVV10": [8.3, 9.0, 9.4], "optB88-vdW": [5.0, 6.2, 7.1], "RPBE": [3.9, 5.3, 6.3], "range": [4.4, 3.7, 3.1], "range_without_RPBE": [3.3, 2.8, 2.3]}}, "from_the_gas": {"about": "Of an ideal gas that is trapped at every collision, and then either leaves or takes this step, on 15 sites a nm². It assumes a free way to where the path begins, which may be a ready hole in the layer, so the real chance may be orders of magnitude lower.", "collisions_per_site_and_s_at_10_Pa": [5000.0, 4600.0, 4200.0], "log10_chance_per_collision_if_the_way_in_is_free": {"rev-vdW-DF2": [0.0, 0.0, 0.0], "r²SCAN+rVV10": [0.0, 0.0, 0.0], "optB88-vdW": [0.0, 0.0, 0.0], "RPBE": [-32.0, -27.7, -24.7], "range": [32.0, 27.7, 24.7], "range_without_RPBE": [0.0, 0.0, 0.0]}}}, "in_rev-vdW-DF2": {"apart": {"Rh(acac)(CO)2*": "Rh to 4 Rh; O to 1 Rh; C to 1 Rh (×3)"}, "along_the_path": {"before": {"eV_against_the_top_on_the_structures_mesh": -0.09, "parting_C11–H14_Å": 1.18, "bonded": "Rh to 5 Rh; C to 1 Rh (×5); H to 1 Rh; O to 1 Rh"}, "top": {"eV_against_the_top_on_the_structures_mesh": 0.0, "parting_C11–H14_Å": 1.5, "bonded": "Rh to 5 Rh; C to 1 Rh (×5); H to 2 Rh; O to 1 Rh"}, "after": {"eV_against_the_top_on_the_structures_mesh": -0.27, "parting_C11–H14_Å": 2.4, "bonded": "Rh to 5 Rh; C to 1 Rh (×5); H to 2 Rh; O to 1 Rh"}}, "at_the_top": {"bonds_to_the_slab_Å": {"Rh1–Rh(s)": [2.71, 2.8, 2.84, 2.86, 3.04], "C8–Rh(s)": [2.22], "C10–Rh(s)": [2.19], "C11–Rh(s)": [2.26], "H14–Rh(s)": [1.74, 1.91], "O15–Rh(s)": [2.21], "C16–Rh(s)": [1.96], "C18–Rh(s)": [1.95]}, "own_bonds_Å": {"C2–C6": 1.5, "Rh1–O7": 2.1, "C6–O7": 1.26, "C6–C8": 1.46, "C8–C10": 1.47, "C10–C11": 1.45, "Rh1–O15": 2.15, "C10–O15": 1.36, "Rh1–C16": 2.04, "C16–O17": 1.17, "Rh1–C18": 2.05, "C18–O19": 1.17}, "bader_charge_e": -0.18, "bader_charges_e": {"Rh1": 0.57, "C2": 0.01, "C6": 0.82, "O7": -1.07, "C8": -0.1, "C10": 0.51, "C11": -0.08, "O15": -1.0, "C16": 0.89, "O17": -1.04, "C18": 0.89, "O19": -1.04}, "work_function_eV": {"the_layer_alone": 6.81, "with_it": 6.11}, "wavenumbers_cm-1": "663i 77 87 94 99 109 125 127 136 175 198 205 221 228 249 261 318 353 363 371 384 399 429 432 435 485 536 542 556 619 676 829 887 915 937 987 1004 1043 1083 1144 1215 1251 1341 1378 1402 1409 1425 1471 1486 1861 1882 2949 3016 3023 3044 3085 3106", "to_the_nearest_spectators_Å": ["H14–C(l) 2.60", "O7–O(l) 2.63", "H9–O(l) 2.71"], "structure_Å": "Rh1 0.00 0.00 0.97; C2 3.21 -1.85 3.36; H3 4.29 -1.75 3.48; H4 2.94 -2.88 3.08; H5 2.72 -1.65 4.33; C6 2.64 -0.88 2.38; O7 1.43 -1.08 2.05; C8 3.44 0.25 1.94; H9 4.33 0.40 2.56; C10 2.77 1.51 1.60; C11 3.26 2.78 2.10; H12 4.10 2.75 2.80; H13 2.49 3.52 2.34; H14 3.88 3.73 1.11; O15 1.53 1.51 1.04; C16 -1.35 1.35 1.68; O17 -1.29 1.87 2.72; C18 -1.24 -1.41 1.78; O19 -1.32 -1.80 2.88; Rh(s) -0.33 1.50 -1.66; Rh(s) 0.23 -1.13 -1.63; Rh(s) 2.05 0.64 -0.93; Rh(s) -1.95 -1.59 -0.02; Rh(s) -2.39 1.12 0.03; Rh(s) 4.41 -0.33 0.03; Rh(s) 3.94 2.42 -0.03; Rh(s) 3.49 5.10 -0.16; C(l) 3.40 6.27 1.43; O(l) 1.01 -3.63 1.52; O(l) 6.27 1.64 1.13"}}, "notes": ["Rh(acac)(CO)2* is bound differently on the clean face (Rh to 5 Rh; C to 1 Rh (×4); O to 1 Rh), so the two faces' values are of unlike states.", "The two faces' tops are bound in unlike ways, so their difference includes a change of path.", "In RPBE the reactant lies above the free molecule at this structure, so barriers and rates from that state mean little there."], "doubts": ["Some of these results are doubtful; see the notes after them."], "notes_on_the_results": {"doubts": ["In rev-vdW-DF2 1 of 4 starts of Rh(acac)(CO)2* on the clean face didn't stay as they were. The lowest of those became Rh(CO)2* + acac*, 0.12 eV above the given state, which may be short-lived."]}, "run_times": ["a search for a fragment's layers with the learned potential PET-MAD (192 atoms): 8,826 s on 16 vCPUs (AMD EPYC).", "anneals by molecular dynamics, and relaxations with a learned potential, and not DFT (146 atoms): 90 s on one shared H100.", "relaxations with a learned potential, and not DFT (146 atoms): 2 s on one shared H100.", "rev-vdW-DF2 relaxation of a slab in our DFT code, 4 runs (146 atoms): 480 to 1,630 s each on 16 vCPUs (AMD EPYC, Intel Xeon).", "rev-vdW-DF2 single point on a slab in our DFT code, with a search for lower electronic states, 3 runs (146 to 165 atoms): 99 to 1,624 s each on 16 vCPUs (AMD EPYC, Intel Xeon).", "a search for a fragment's poses with the learned potential PET-MAD (139 atoms): 3,002 s on 16 vCPUs (Intel Xeon).", "a search for a step's saddles with the learned potential PET-MAD, 2 runs (139 to 165 atoms): 1,036 to 2,344 s each on 16 vCPUs (AMD EPYC).", "a search for a fragment's poses among spectators with the learned potential PET-MAD (165 atoms): 2,205 s on 16 vCPUs (AMD EPYC).", "rev-vdW-DF2 search for a saddle and its ends in our DFT code, with the learned potential PET-MAD choosing the steps (165 atoms): 2,819 s on 16 vCPUs (AMD EPYC).", "r²SCAN+rVV10 single point on a slab in our DFT code, with a search for lower electronic states, 2 runs (146 to 165 atoms): 263 to 283 s each on 16 vCPUs (AMD EPYC).", "optB88-vdW single point on a slab in our DFT code, with a search for lower electronic states, 2 runs (146 to 165 atoms): 122 to 268 s each on 16 vCPUs (Intel Xeon).", "RPBE single point on a slab in our DFT code, with a search for lower electronic states, 2 runs (146 to 165 atoms): 96 to 132 s each on 16 vCPUs (AMD EPYC).", "rev-vdW-DF2 force constants of an adsorbate by finite differences in our DFT code, 4 runs (165 atoms): 1,665 to 5,862 s each on 16 vCPUs (AMD EPYC, Intel Xeon)."]}